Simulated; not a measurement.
{"formula": "Cs3Pr2PmS6", "space_group": "C2/m", "property": "effective masses", "method": {"name": "r²SCAN+rVV10 without spin–orbit coupling or phonons, as the bare bands' conductivity masses, averaged over each edge's carriers at 300 K", "program": "Our DFT code and BoltzTraP2 26.3.1", "known_error": "We have no test with 4f electrons in the core, and in our tests against HSE06 with spin–orbit coupling, r²SCAN's mean masses were 8% off for the electrons of 12 semiconductors and 13% off for the holes of nine, which were mostly too light."}, "notes": ["A carrier's mass is the harmonic mean over directions.", "The distance to the next band is the least at one k-point, among the states within 0.1 eV of the edge.", "Real 4f levels, which are left out, can lie within the gap, and then take the place of a band edge.", "Spin–orbit coupling splits a degenerate valence top, and can make the holes' density-of-states mass lighter.", "Coordinates of k are in the reciprocal axes of the conventional cell.", "The remaining notes are on the crystal's structure and ground state.", "Pr and Pm are calculated as trivalent, with their 4f electrons held in the core, so those moments and levels are left out. Their PAW files are pslibrary's, regenerated with an added f projector that was set by agreement with VASP.", "The gap in r²SCAN+rVV10 is usually too narrow, but the 4f levels that are left out, above all Pr's and Tb's, can really lie inside a wide gap, and make the real one narrower still."], "structure": {"cell": {"a": 7.309, "b": 12.66, "c": 8.42, "beta": 106.81}, "sites": [["Cs", "2a", 0, 0, 0], ["Cs", "4g", 0, 0.3327, 0], ["Pr", "4h", 0, 0.1667, 0.5], ["Pm", "2d", 0, 0.5, 0.5], ["S", "4i", 0.2336, 0, 0.6893], ["S", "8j", 0.2278, 0.3352, 0.6891]], "relaxed_in": "r²SCAN+rVV10", "starting_structure": "a calculated one from the Alexandria database"}, "values": {"electron_mass_mₑ": 0.51, "electron_masses_by_direction_mₑ": {"along b": 0.47, "along a": 0.47, "normal to the ab plane": 0.61}, "electron_density_of_states_mass_mₑ": 1.2, "effective_density_of_conduction_states_at_300_K_per_cm3": 3.4e+19, "conduction_bottom_at": "zone-boundary point k = (0, 1, 0)", "distance_to_the_next_conduction_band_eV": 0.48, "hole_mass_mₑ": 1.1, "hole_masses_by_direction_mₑ": {"along b": 0.8, "along a": 0.81, "normal to the ab plane": 3.9}, "hole_density_of_states_mass_mₑ": 2.0, "effective_density_of_valence_states_at_300_K_per_cm3": 7.1e+19, "valence_top_at": "Γ", "distance_to_the_next_valence_band_eV": 0.0}, "ground_state": {"method": "r²SCAN+rVV10", "program": "our DFT code", "energy_above_hull_meV_per_atom": 3, "magnetic_order_without_4f_moments": "none"}, "notes_on_the_results": {"notes": ["Two bands meet at the valence top, to within 5 meV."]}, "run_times": {"this_property": ["Our DFT code, r²SCAN+rVV10 single point with band energies, 6 runs (12 atoms, 30 k-points): from 10 s (bands at 55 k-points) to 34 s (bands at 262 k-points) on 16 vCPUs (Intel Xeon), summing to 2.2 min.", "BoltzTraP2, band interpolation and Boltzmann transport (12 atoms, 9 bands, 660 irreducible k-points): 35 s on 4 vCPUs (AMD EPYC).", "Together these used 37 vCPU-minutes."]}}